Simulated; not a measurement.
{"formula": "Ir2ZrAl", "space_group": "I4/mmm", "property": "electric field gradients and quadrupole couplings", "method": {"name": "r²SCAN", "program": "dft", "known_error": "These runs use's own PAW data, which differ from the ground state's."}, "notes": ["The gradients are for atoms at rest. Vzz is the tensor's principal value of largest size. A coupling is the size of eQVzz/h, for the isotope's tabulated quadrupole moment Q (Stone, IAEA, INDC(NDS)-0833, 2021).", "Spin–orbit coupling is left out, which can move the gradients at and beside Ir. In our tests it moved some heavy elements' by next to nothing, and Bi's in Bi₂Se₃ by over half."], "caution": "Some of these results are doubtful; see the notes after them.", "structure": {"cell": {"a": 4.243, "c": 7.014}, "sites": [["Ir", "4d", 0, 0.5, 0.25], ["Zr", "2a", 0, 0, 0], ["Al", "2b", 0, 0, 0.5]], "relaxed_in": "r²SCAN", "starting_structure": "a calculated one from the Alexandria database"}, "values": {"sites": {"Ir": {"Vzz_1e21_V_per_m2": 10.0, "asymmetry": 0.0, "Vzz_axis": "along c", "isotope": "191Ir", "quadrupole_coupling_size_MHz": 197, "highest_NQR_line_MHz": 98.6}, "Zr": {"Vzz_1e21_V_per_m2": -0.35, "asymmetry": 0.0, "isotope": "91Zr", "quadrupole_coupling_size_MHz": 1.5, "highest_NQR_line_MHz": 0.449}, "Al": {"Vzz_1e21_V_per_m2": 0.45, "asymmetry": 0.0, "isotope": "27Al", "quadrupole_coupling_size_MHz": 1.61, "highest_NQR_line_MHz": 0.482}}}, "ground_state": {"method": "r²SCAN", "program": "dft", "energy_above_hull_meV_per_atom": 10, "magnetic_order": "none"}, "notes_on_the_results": {"notes": ["By Löwdin's projections in the DFT code, Ir's d orbitals hold 8.07 electrons, and dxy + dx²−y² − (dxz + dyz)/2 − dz² is −0.11, with z along the axis of Vzz. These counts move charge from anions to cations, so they compare only between sites with like neighbours, and to about 0.03 electron. A positive imbalance makes Vzz more positive, but uneven p orbitals, which aren't counted, often outweigh it.", "The gradient at Ir is less sure than the known error says.", "At Zr and Al, a coarser mesh of k-points may change the gradient by up to a quarter, or by 0.04 × 10²¹ V/m² where it is small."]}, "run_times": {"this_property": ["r²SCAN single point with electric field gradients (4 atoms, 16,000 k-points): 65 s on 4 vCPUs (Intel Xeon).", "r²SCAN single point with electric field gradients on a coarser k-mesh as a check (4 atoms, 19×19×19 k-mesh): 41 s on 4 vCPUs (Intel Xeon).", "r²SCAN single point (4 atoms, 3,456 k-points): 18 s on 4 vCPUs (AMD EPYC).", "Together these used 8.3 vCPU-minutes."]}}